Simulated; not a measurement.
{"formula": "Co2B", "space_group": "I4/mcm", "property": "relaxed structure and ground state", "method": {"name": "vdW-DF-cx", "program": "VASP 6.6.1", "in_general": "The crystal is relaxed with density functional theory in VASP, a plane-wave PAW code, using vdW-DF-cx, a nonlocal van der Waals functional, with spin. DFT starts from a learned potential's guess (PET-MAD or PET-OMat) where that lies near the starting structure, and from the starting structure too where the guess goes far. A few collinear magnetic orders are tried wherever a moment survives, and the relaxation keeps the starting symmetry unless such an order lowers it. All this is at 0 K, for perfectly ordered crystals, without zero-point energy, spin–orbit coupling or a Hubbard U. VASP gives the energies, forces and stresses, and our own optimiser moves the atoms and the cell, with the stress corrected for the finite cutoff.", "caveats": ["This functional's exchange is a GGA's, which makes a magnetic insulator's gap far too narrow, or closes it. In our test rev-vdW-DF2 gave NiCl₂ 1.0 eV, where HSE06 gave 4.2."]}, "notes": ["This functional's exchange is a GGA's, which makes a magnetic insulator's gap far too narrow, or closes it. In our test rev-vdW-DF2 gave NiCl₂ 1.0 eV, where HSE06 gave 4.2."], "structure": {"cell": {"a": 4.918, "c": 4.205}, "sites": [["Co", "8h", 0.1667, 0.6667, 0], ["B", "4a", 0, 0, 0.25]], "relaxed_in": "vdW-DF-cx", "starting_structure": "a measured one from the Crystallography Open Database", "before_relaxation": {"space_group": "I4/mcm", "cell": {"a": 5.016, "c": 4.22}, "sites": [["Co", "8h", 0.1663, 0.6663, 0], ["B", "4a", 0, 0, 0.25]]}}, "values": {"volume_Å3_per_atom": 8.48, "density_g_per_cm3": 8.4, "formation_energy_eV_per_atom": -0.274, "band_gap_eV": 0.0, "magnetic_order": "ferromagnetic", "net_spin_moment_μB_per_formula_unit": 1.9, "largest_atomic_spin_moment_μB": 0.99}, "measured": ["Measured at an unlisted temperature: a = 5.016 Å and c = 4.220 Å (Anisotropy in single-crystal refractory compounds, Proceedings of an international symposium 1, 3, 1968; COD 1511063). The relaxed volume is 4.2% smaller. In the measured cell, the relaxed fractional coordinates put every atom within 0.01 Å of its measured place."], "notes_on_the_results": {"notes": ["Relaxed Co₂B: space group I4/mcm, 6 atoms in the primitive cell, 8.48 Å³ per atom, 8.40 g/cm³", "Neighbours: Co has 4 B at 2.11 Å and 11 Co at 2.32 to 2.67 Å. B has 2 B at 2.10 Å and 8 Co at 2.11 Å.", "Formation energy: −0.274 eV per atom, from ferromagnetic hcp Co (space group P6_3/mmc) and α-rhombohedral B (space group R-3m).", "Magnetism: ferromagnetic, with a net moment of 1.90 μB per formula unit (μ₀M = 0.871 T). The moments within atomic spheres, whose radii are about 0.4 of each atom's shortest bond and so grow with it, are Co 0.99, B −0.05 μB.", "This is the lowest state found from ten collinear starts. On the structure relaxed from parallel spins, rougher runs with fewer k-points give the states these energies in meV per Co, by the share of Co–Co pairs that are opposed: parallel, 0; none at 2.32 Å, half at 2.40 Å and half at 2.59 Å, +37; none at 2.32 Å, half at 2.40 Å and half at 2.59 Å (0.5 to 1.0 μB on Co), +37; none at 2.32 Å, half at 2.40 Å and none at 2.59 Å (0.8 μB on Co), +41; all at 2.32 Å, none at 2.40 Å and half at 2.59 Å (0.6 μB on Co), +62. With each relaxed and with the full k-points, the best other state lies 30 meV per Co higher. The list leaves out further states, from +51 up.", "Band gap (vdW-DF-cx): none, so it is a metal. The density of states at the Fermi level, averaged over about 0.1 eV, is 1.02 per eV per atom. Its spin polarisation is 48%, in favour of the minority spin."]}, "run_times": {"this_calculation": ["VASP, vdW-DF-cx single point, 12 runs: from 25 s (6 atoms, 5×5×5 k-mesh, spin-polarised, light settings) to 27 min (12 atoms, 256 k-points, spin-polarised, light settings) on 16 vCPUs, summing to 47 min.", "VASP, vdW-DF-cx single point (24 atoms, 128 k-points, spin-polarised, light settings): 3.0 min on 32 vCPUs (AMD EPYC).", "The learned potential PET-OMat, finite-difference Hessian to precondition DFT's relaxation, 4 runs: from 9 s (6 atoms) to 10 s (12 atoms) on 4 vCPUs (AMD EPYC), summing to 39 s.", "VASP, vdW-DF-cx relaxation, 4 runs (spin-polarised): from 2.9 min (6 atoms, 360 k-points, 3 steps) to 12 min (12 atoms, 180 k-points, 4 steps) on 16 vCPUs, summing to 29 min.", "VASP, vdW-DF-cx single point with band energies (6 atoms, 864 k-points, bands at 216 k-points, spin-polarised): 2.5 min on 16 vCPUs (AMD EPYC).", "Together these used 23 vCPU-hours."]}}